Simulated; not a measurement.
{"formula": "Ti3Nb3Sb2", "space_group": "Pmm2", "property": "relaxed structure and formation energy", "method": {"name": "r²SCAN", "program": "dft", "known_error": "On compounds other than oxides and halides in our tests, it missed measured formation enthalpies by 0.06 eV per atom and volumes by 1.6% on average. Its competing phases and elements may have used any of our builds. Put on one zero, their energies agreed within 0.13 meV per atom in nine of ten, but about one magnetic run in fifty ended in another state."}, "notes": ["A learned potential took the relaxation's first steps, and DFT finished it. No distortion of lower symmetry was looked for, except any that an order of spins or orbitals brings, so the crystal may be unstable against one.", "The values with spin–orbit coupling rest on a further run, with no atom moved and the spins started along c. All the others leave it out.", "The hull is built from a list of measured and predicted phases of these elements, in the same method. Most of those were relaxed by a learned potential and then loosely by DFT, which in a few left the potential's cell as it was.", "In our tests the cohesive energies of 22 transition metals missed by 0.4 eV per atom on average, and a compound carries its elements' errors in proportion.", "The states at the Fermi level are averaged over about 0.1 eV.", "A label such as Ti1 counts that element's sites, in the structure's order.", "The formation energy is relative to ω-Ti (lower in r²SCAN than its usual form), bcc Nb and rhombohedral Sb."], "caution": "Some of these results are doubtful; see the notes after them.", "structure": {"cell": {"a": 5.27, "b": 5.251, "c": 5.218}, "sites": [["Ti", "1a", 0, 0, 0], ["Ti", "2f", 0.2514, 0.5, 0.256], ["Nb", "1a", 0, 0, 0.4973], ["Nb", "2h", 0.5, 0.2552, 0.744], ["Sb", "1b", 0, 0.5, 0.7562], ["Sb", "1c", 0.5, 0, 0.2435]], "relaxed_in": "r²SCAN", "before_relaxation": {"source": "a calculated one from the Open Quantum Materials Database", "space_group": "Pmm2", "cell": {"a": 5.251, "b": 5.296, "c": 5.234}, "sites": [["Ti", "1a", 0, 0, 0], ["Ti", "2f", 0.251, 0.5, 0.2563], ["Nb", "1a", 0, 0, 0.5001], ["Nb", "2h", 0.5, 0.2533, 0.7451], ["Sb", "1b", 0, 0.5, 0.7563], ["Sb", "1c", 0.5, 0, 0.2443]]}}, "values": {"formation_energy_eV_per_atom": -0.38, "energy_above_hull_meV_per_atom": 23, "cohesive_energy_eV_per_atom": 5.19, "band_gap_eV": 0.0, "states_at_fermi_level_per_eV_per_atom": 1.16, "unenhanced_sommerfeld_coefficient_mJ_per_K2_per_mol_of_atoms": 2.73, "density_g_per_cm3": 7.66, "volume_Å3_per_atom": 18.05, "magnetic_order": "antiferromagnetic", "kind_of_order_is_decided_in_this_method": true, "net_moment_μB_per_formula_unit": 0.0, "formation_energy_with_spin_orbit_eV_per_atom": -0.379, "band_gap_with_spin_orbit_eV": 0.0, "states_at_fermi_level_with_spin_orbit_per_eV_per_atom": 1.16, "dimensions_of_bonding": 3, "is_polar": true, "nearest_neighbours_Å": {"Nb–Nb": 2.57, "Ti–Nb": 2.59, "Ti–Ti": 2.62, "Ti–Sb": 2.92}, "neighbours": {"Ti1": "6 Nb (1 at 2.59, 1 at 2.62 and 4 at 3.24 Å), 4 Sb (2 at 2.92 and 2 at 2.93 Å) and 4 Ti at 3.23 Å", "Ti2": "4 Ti (1 at 2.62, 1 at 2.65 and 2 at 3.23 Å), 4 Sb (2 at 2.93 and 2 at 2.94 Å) and 6 Nb (2 at 3.14, 2 at 3.20 and 2 at 3.24 Å)", "Nb1": "6 Ti (1 at 2.59, 1 at 2.62 and 4 at 3.20 Å, the nearest two 180° apart), 4 Sb at 2.95 Å and 4 Nb at 3.22 Å", "Nb2": "4 Nb (1 at 2.57, 1 at 2.68 and 2 at 3.22 Å), 4 Sb (3 at 2.93 and 1 at 2.94 Å) and 6 Ti (2 at 3.14 and 4 at 3.24 Å)", "Sb1": "6 Ti (2 at 2.92 and 4 at 2.93 Å) and 6 Nb (4 at 2.93 and 2 at 2.95 Å) [icosahedron]", "Sb2": "6 Ti (2 at 2.93 and 4 at 2.94 Å) and 6 Nb (2 at 2.93, 2 at 2.94 and 2 at 2.95 Å) [icosahedron]"}, "lowest_mixture_of_other_formulas": [{"formula": "Nb3Sb", "space_group": "Pm-3n", "share_of_atoms": 0.5, "formation_energy_eV_per_atom": -0.364, "structure_is_from": "the Materials Project"}, {"formula": "Ti3Sb", "space_group": "Pm-3n", "share_of_atoms": 0.5, "formation_energy_eV_per_atom": -0.444, "structure_is_from": "the Materials Project"}], "energy_above_that_mixture_meV_per_atom": 23}, "notes_on_the_results": {"notes": ["Another structure of this formula, one from OQMD in space group R32, lies 19 meV per atom below the crystal. That structure has a formation energy of −0.399 eV per atom and 18.0 Å³ per atom, and is listed with 8 atoms in its primitive cell. On its own mesh of k-points, that structure's gap is zero in r²SCAN.", "Only some starts reach its moments, and DFT often gives such a metal moments that the real one lacks, so this one's may not be real."]}, "run_times": {"relaxation_and_ground_state": ["The learned potential PET-MAD, first guess at the structure, which DFT may not use (8 atoms): 10 s on 4 vCPUs (AMD EPYC).", "r²SCAN single point, 17 runs (8 atoms): from 10 s (256 k-points, light settings) to 40 s (250 k-points, spin-polarised, light settings) on 4 vCPUs, summing to 7.9 min.", "r²SCAN single point, 18 runs (spin-polarised): from 14 s (16 atoms, 5×5×5 k-mesh, light settings) to 88 s (16 atoms, 128 k-points, light settings) on 16 vCPUs, summing to 11 min.", "r²SCAN relaxation, 7 runs (spin-polarised): from 23 s (8 atoms, 250 k-points, 6 steps) to 3.5 min (16 atoms, 144 k-points, 8 steps) on 16 vCPUs, summing to 8.1 min.", "r²SCAN single point with band energies (16 atoms, 320 k-points, bands at 154 k-points, spin-polarised): 79 s on 16 vCPUs (AMD EPYC).", "r²SCAN single point with density of states (16 atoms, 64 k-points, 512-point k-mesh for the density of states, spin-polarised): 32 s on 16 vCPUs (AMD EPYC).", "r²SCAN+SOC single point with density of states (16 atoms, 64 k-points, 512-point k-mesh for the density of states): 55 s on 16 vCPUs (AMD EPYC).", "Together these used 6.2 vCPU-hours."]}}